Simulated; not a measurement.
{"formula": "La4InSi", "space_group": "P2_1/m", "property": "Bader charges", "method": {"name": "r²SCAN, with Bader's analysis of the density", "program": "our DFT code", "known_error": "In our tests on over 100 crystals, our DFT code's and VASP's mean charges of an element differed by 0.01 e in the median, and by about 0.3 e at most, in perchlorates, where our DFT code's match a calculation with all the electrons."}, "notes": ["Sites are numbered by element in the order of the structure's list, and are given only where an element's atoms differ by 0.05 e or more.", "A Bader charge is not an oxidation state: in a salt it's usually smaller, and in an alloy it also counts how the atoms share the space.", "Our own script averages the atoms' charges, and gives any maximum of the density on a bond between two like atoms of a non-metal or metalloid to those atoms."], "caution": "Some of these results are doubtful; see the notes after them.", "structure": {"cell": {"a": 5.981, "b": 7.086, "c": 9.105, "beta": 100.51}, "sites": [["La", "2e", 0.1615, 0.25, 0.0455], ["La", "2e", 0.8008, 0.25, 0.6284], ["La", "4f", 0.3378, 0.5205, 0.7458], ["In", "2e", 0.227, 0.25, 0.4174], ["Si", "2e", 0.6564, 0.25, 0.9509]], "relaxed_in": "r²SCAN", "starting_structure": "a calculated one from the Alexandria database"}, "values": {"mean_charges_e": null}, "ground_state": {"method": "r²SCAN", "program": "our DFT code", "energy_above_hull_meV_per_atom": 35, "magnetic_order": "ferromagnetic"}, "notes_on_the_results": {"notes": ["A run for this analysis departs from the ground state's: a moment differs by 0.43 μB. So one of the two isn't converged, or they are in different states. For that reason its figures, which follow, don't count as the crystal's values.", "Bader charges, in e, as each element's mean: La +0.92, In −1.75 and Si −1.92.", "Where an element's atoms differ, their charges by site are: La1 +1.05, La2 +0.98 and La3 +0.82.", "The atoms' regions have mean volumes, in Å³, of: La 28.5, In 42.2 and Si 33.6.", "The remaining notes are on the crystal's structure and ground state.", "DFT often gives a metal weak moments that the real one lacks, so this one's may not be real."]}, "run_times": {"this_property": ["Our DFT code, r²SCAN single point with Bader charges, 2 runs (12 atoms, 270 k-points, spin-polarised): 3.9 to 4.6 min each on 16 vCPUs (AMD EPYC)."]}}